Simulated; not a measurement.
{"formula": "NiMnP2O7", "space_group": "C2", "property": "infrared spectrum", "method": {"name": "r²SCAN+U (U = 2.4 eV on Ni and 1.7 eV on Mn), from the harmonic vibrations at Γ and the Born charges, with those charges from Berry phases, and with the electronic permittivity in HSE06", "program": "dft", "known_error": "In our tests of r²SCAN on 200 measured infrared and Raman lines of 41 crystals, half of the frequencies were within 1.6% and nine in ten within 7%, soft ones worst, but no intensity was compared with a measurement; none of those tests was on a magnet."}, "notes": ["In our tests HSE06's electronic permittivity was 5% below the measured one in MnO, and 7 to 25% below PBEsol+U's in four oxides.", "By symmetry, the optical modes are 14A + 16B, seen in both Raman and infrared spectra.", "Only a few kinds of bond are examined in naming a mode's motion, so it may also stretch others.", "The lines are at their harmonic, transverse frequencies. Stability away from Γ wasn't calculated. Intensities are areas, averaged over directions and for a mole of the formula as it's written. A relative one has the largest as 100. Brackets give the direction of the field that is absorbed. Only the main shares of the kinetic energy are given.", "The remaining notes are on the crystal's structure and ground state.", "In our tests on oxides, the gap in r²SCAN with a U missed measured ones by 0.5 eV on average, and was about as often too wide as too narrow.", "r²SCAN+U can choose the wrong magnetic order, or give one to a crystal that really has none."], "structure": {"cell": {"a": 6.536, "b": 8.378, "c": 4.507, "beta": 102.61}, "sites": [["Ni", "2a", 0, 0, 0], ["Mn", "2a", 0, 0.3781, 0], ["P", "4c", 0.2157, 0.6757, 0.4094], ["O", "2b", 0, 0.6331, 0.5], ["O", "4c", 0.1265, 0.1837, 0.2872], ["O", "4c", 0.2023, 0.8316, 0.2365], ["O", "4c", 0.2461, 0.5313, 0.2155]], "relaxed_in": "r²SCAN+U (U = 2.4 eV on Ni and 1.7 eV on Mn)", "starting_structure": "a calculated one from the Materials Project"}, "values": {"infrared_active_lines": 30, "strongest_line_cm-1": 1063, "its_intensity_km_per_mol": 1758, "total_intensity_km_per_mol": 8475, "highest_polar_longitudinal_frequency_cm-1": 1219, "lines": [{"frequency_cm-1": 84, "symmetry": "B (⊥ b)", "relative_intensity": 8, "raman_active": true, "kinetic_energy": "Mn 76%, O 15%", "motion": "stretches Mn–O"}, {"frequency_cm-1": 142, "symmetry": "A (∥ b)", "relative_intensity": 2, "raman_active": true, "kinetic_energy": "O 83%", "motion": "bends P₂O₇ groups"}, {"frequency_cm-1": 146, "symmetry": "B (⊥ b)", "relative_intensity": 0, "raman_active": true, "kinetic_energy": "O 68%, Ni 20%", "motion": "bends P₂O₇ groups"}, {"frequency_cm-1": 169, "symmetry": "B (⊥ b)", "relative_intensity": 4, "raman_active": true, "kinetic_energy": "Mn 41%, O 40%"}, {"frequency_cm-1": 179, "symmetry": "A (∥ b)", "relative_intensity": 3, "raman_active": true, "kinetic_energy": "O 44%, Mn 39%"}, {"frequency_cm-1": 212, "symmetry": "B (⊥ b)", "relative_intensity": 0, "raman_active": true, "kinetic_energy": "O 86%", "motion": "turns P₂O₇ groups"}, {"frequency_cm-1": 215, "symmetry": "B (⊥ b)", "relative_intensity": 9, "raman_active": true, "kinetic_energy": "Ni 70%, O 19%"}, {"frequency_cm-1": 215, "symmetry": "A (∥ b)", "relative_intensity": 2, "raman_active": true, "kinetic_energy": "O 64%, Ni 28%", "motion": "bends P₂O₇ groups"}, {"frequency_cm-1": 272, "symmetry": "B (⊥ b)", "relative_intensity": 21, "raman_active": true, "kinetic_energy": "Ni 42%, O 38%"}, {"frequency_cm-1": 293, "symmetry": "A (∥ b)", "relative_intensity": 0, "raman_active": true, "kinetic_energy": "O 59%, Ni 19%", "motion": "turns P₂O₇ groups"}, {"frequency_cm-1": 318, "symmetry": "A (∥ b)", "relative_intensity": 14, "raman_active": true, "kinetic_energy": "O 53%, Mn 18%, Ni 17%"}, {"frequency_cm-1": 355, "symmetry": "B (⊥ b)", "relative_intensity": 0, "raman_active": true, "kinetic_energy": "O 64%, P 18%", "motion": "turns P₂O₇ groups"}, {"frequency_cm-1": 366, "symmetry": "B (⊥ b)", "relative_intensity": 0, "raman_active": true, "kinetic_energy": "O 94%", "motion": "bends P₂O₇ groups"}, {"frequency_cm-1": 391, "symmetry": "A (∥ b)", "relative_intensity": 0, "raman_active": true, "kinetic_energy": "O 95%", "motion": "bends P₂O₇ groups"}, {"frequency_cm-1": 420, "symmetry": "A (∥ b)", "relative_intensity": 2, "raman_active": true, "kinetic_energy": "O 83%", "motion": "bends P₂O₇ groups"}, {"frequency_cm-1": 425, "symmetry": "B (⊥ b)", "relative_intensity": 9, "raman_active": true, "kinetic_energy": "O 88%", "motion": "bends P₂O₇ groups"}, {"frequency_cm-1": 510, "symmetry": "A (∥ b)", "relative_intensity": 0, "raman_active": true, "kinetic_energy": "O 93%", "motion": "bends P₂O₇ groups"}, {"frequency_cm-1": 513, "symmetry": "B (⊥ b)", "relative_intensity": 30, "raman_active": true, "kinetic_energy": "O 63%, P 34%", "motion": "bends P₂O₇ groups"}, {"frequency_cm-1": 522, "symmetry": "A (∥ b)", "relative_intensity": 0, "raman_active": true, "kinetic_energy": "O 63%, P 35%", "motion": "bends P₂O₇ groups"}, {"frequency_cm-1": 528, "symmetry": "B (⊥ b)", "relative_intensity": 18, "raman_active": true, "kinetic_energy": "O 77%, P 22%", "motion": "bends P₂O₇ groups"}, {"frequency_cm-1": 566, "symmetry": "B (⊥ b)", "relative_intensity": 17, "raman_active": true, "kinetic_energy": "O 74%, P 25%", "motion": "bends P₂O₇ groups"}, {"frequency_cm-1": 575, "symmetry": "A (∥ b)", "relative_intensity": 12, "raman_active": true, "kinetic_energy": "O 82%, P 18%", "motion": "bends P₂O₇ groups"}, {"frequency_cm-1": 713, "symmetry": "A (∥ b)", "relative_intensity": 2, "raman_active": true, "kinetic_energy": "P 59%, O 41%", "motion": "stretches P–O symmetrically"}, {"frequency_cm-1": 929, "symmetry": "B (⊥ b)", "relative_intensity": 59, "raman_active": true, "kinetic_energy": "O 86%", "motion": "stretches P–O"}, {"frequency_cm-1": 1024, "symmetry": "A (∥ b)", "relative_intensity": 22, "raman_active": true, "kinetic_energy": "O 74%, P 26%", "motion": "stretches P–O"}, {"frequency_cm-1": 1063, "symmetry": "B (⊥ b)", "relative_intensity": 100, "raman_active": true, "kinetic_energy": "O 64%, P 36%", "motion": "stretches P–O antisymmetrically"}, {"frequency_cm-1": 1074, "symmetry": "A (∥ b)", "relative_intensity": 34, "raman_active": true, "kinetic_energy": "O 65%, P 35%", "motion": "stretches P–O"}, {"frequency_cm-1": 1077, "symmetry": "B (⊥ b)", "relative_intensity": 40, "raman_active": true, "kinetic_energy": "O 88%", "motion": "stretches P–O antisymmetrically"}, {"frequency_cm-1": 1103, "symmetry": "A (∥ b)", "relative_intensity": 51, "raman_active": true, "kinetic_energy": "O 60%, P 40%", "motion": "stretches P–O antisymmetrically"}, {"frequency_cm-1": 1120, "symmetry": "B (⊥ b)", "relative_intensity": 18, "raman_active": true, "kinetic_energy": "O 59%, P 41%", "motion": "stretches P–O antisymmetrically"}]}, "ground_state": {"method": "r²SCAN+U", "program": "dft", "energy_above_hull_meV_per_atom": 0, "magnetic_order": "antiferromagnetic"}, "notes_on_the_results": {"notes": ["The Born charges, as means over directions and each element's atoms, are 2.30 for Ni, 2.48 for Mn, 3.92 for P and −1.80 for O. A line's dipole needn't follow from the mean Born charges, since their principal values run from −3.97 to −1.07 for O."]}, "run_times": {"this_property": ["r²SCAN+U finite-difference Γ-point phonons with their ground state (22 atoms, 40 k-points, spin-polarised): 17 s on one H100 GPU.", "r²SCAN+U single point with Berry-phase polarisation, 34 runs (22 atoms, 60 k-points, spin-polarised): 17 s to 4.3 min each on 4 vCPUs, summing to 42 min.", "HSE06 single point (22 atoms, 12 k-points, spin-polarised): 20 s on 16 vCPUs (AMD EPYC).", "HSE06 DFPT permittivity and Born charges with their ground state (22 atoms, 12 k-points, further k-points of its own for the field's response, spin-polarised): 4.8 min on 16 vCPUs (AMD EPYC).", "Together these used 4.2 vCPU-hours and 17 s of an H100."]}}